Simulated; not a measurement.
{"formula": "Li3Er2ScSe6", "space_group": "C2/m", "property": "band gap", "method": {"name": "HSE06, without phonons or spin–orbit coupling", "program": "our DFT code", "known_error": "In our tests on six semiconductors with 4f electrons in the core, HSE06's gap was narrower than the measured one, mostly an edge of absorption, by 0.35 eV on average and by up to 0.6."}, "notes": ["HSE06's band edges were sought on its k-mesh, at points where the ground state's bands lie at or near their edges, and where its own levels pointed to a narrower gap. So a place that symmetry doesn't fix is usually taken from those bands, and is only rough.", "Real 4f levels can lie within the gap, and absorb light below it.", "Coordinates of k are in the reciprocal axes of the conventional cell.", "The remaining notes are on the crystal's structure and ground state.", "Er is calculated as trivalent, with its 4f electrons held in the core, so their moment and levels are left out. Its PAW file is pslibrary's, regenerated with an added f projector that was set by agreement with VASP."], "structure": {"cell": {"a": 6.872, "b": 11.905, "c": 6.844, "beta": 109.53}, "sites": [["Li", "2a", 0, 0, 0], ["Li", "4g", 0, 0.3358, 0], ["Er", "4h", 0, 0.1669, 0.5], ["Sc", "2d", 0, 0.5, 0.5], ["Se", "4i", 0.258, 0, 0.7454], ["Se", "8j", 0.2442, 0.3381, 0.7472]], "relaxed_in": "r²SCAN", "starting_structure": "a calculated one from the Alexandria database"}, "values": {"band_gap_eV": 2.3, "gap_type": "indirect", "valence_top_at": "near k = (0, 0.22, 0)", "conduction_bottom_at": "zone-boundary point k = (0, 1, 0)", "least_direct_gap_eV": 2.88, "least_direct_gap_at": "near k = (0, 0.76, 0)"}, "ground_state": {"method": "r²SCAN", "program": "our DFT code", "energy_above_hull_meV_per_atom": 4, "band_gap_eV": 1.83, "magnetic_order_without_4f_moments": "none"}, "run_times": {"this_property": ["Our DFT code, HSE06 single point with band energies (12 atoms, 36 k-points, bands at 5 k-points): 2.2 min on 16 vCPUs (Intel Xeon)."]}}